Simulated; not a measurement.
{"formula": "MgCdGe2As4", "space_group": "I-4", "property": "vacancy", "of": {"defect": "As vacancy", "charge": 0}, "method": {"name": "r²SCAN+rVV10 supercell, relaxed in a fixed cell", "program": "dft", "known_error": "In 25 pure metals the vacancy's energy was 0.3 eV from the measured one on average and up to 1.1 eV off, and five vacancies other than O's in compounds with a gap were 0.2 to 1.1 eV too low; no alloy or metallic compound was checked, and of magnetic compounds only two oxides, whose O vacancies were 0.3 and 0.9 eV too high."}, "notes": ["It is in a supercell of 64 atoms that repeats every 11.9 Å.", "In the compound the chemical potential of As is at most its element's, and wherever it is lower, the vacancy costs less by as much.", "Only the neutral defect was calculated, though in a crystal with a gap a charged one may cost less."], "caution": "The crystal's structure or ground state is in some doubt; see the notes after the results.", "values": {"formation_energy_with_its_atom_put_in_its_element_eV": 2.21, "the_same_with_no_atom_moved_eV": 2.7, "element_as": "grey As (space group R-3m)", "change_of_net_moment_muB": null}, "structure": {"cell": {"a": 5.949, "c": 11.142}, "sites": [["Mg", "2a", 0, 0, 0], ["Cd", "2c", 0, 0.5, 0.25], ["Ge", "2b", 0, 0, 0.5], ["Ge", "2d", 0, 0.5, 0.75], ["As", "8g", 0.2232, 0.2532, 0.6232]], "relaxed_in": "r²SCAN+rVV10", "starting_structure": "a calculated one from the Open Quantum Materials Database"}, "ground_state": {"method": "r²SCAN+rVV10", "program": "dft", "energy_above_hull_meV_per_atom": 6, "magnetic_order": "none"}, "notes_on_the_results": {"notes": ["Relaxing moves the nearest atoms: 2 Ge by 0.29 Å inwards on average; 1 Mg by 0.53 Å inwards; 1 Cd by 0.28 Å outwards. The distances that shorten by 0.4 Å or more, to under 3.6 Å, are 1 Ge–Mg from 4.08 to 3.23 Å and 1 Ge–Mg from 4.21 to 3.51 Å.", "It has a moment of 0.74 μB. This cell's electrons don't divide between the spins in whole numbers, as a lone defect's would, so its moment is unsure. The crystal's gap in r²SCAN+rVV10 is 0.78 eV, and the vacancy leaves 1.0 empty states in it, about 0.2 eV above the valence band (from −0.2 to 0.4 eV in this cell). Its filled levels lie in the valence band or near it, so any electrons that it frees lie that low, which doesn't rule out a deep donor.", "A learned potential (PET-OMat) gave DFT its first guess, and found no other low minimum by pushing the atoms around this vacancy. From the undistorted crystal, DFT reached the same energy.", "The remaining notes are on the crystal's structure and ground state.", "At its size, the gap in r²SCAN+rVV10 is typically 20 to 40% too narrow, by our tests, and can be under half the real one."]}, "run_times": {"this_property": ["The learned potential PET-OMat, relaxations of a supercell with a vacancy (63 atoms, 1 defect position): 46 s on 16 vCPUs (AMD EPYC).", "r²SCAN+rVV10 relaxation in a fixed cell, 5 runs (9 k-points): from 62 s (64 atoms, 5 steps) to 2.0 min (63 atoms, spin-polarised, 4 steps) on 16 vCPUs (AMD EPYC), summing to 8.3 min.", "r²SCAN+rVV10 single point, 6 runs (63 atoms, spin-polarised): from 81 s (9 k-points) to 4.5 min (32 k-points) on 16 vCPUs (AMD EPYC), summing to 12 min.", "r²SCAN+rVV10 single point (8 atoms, 72 k-points): 11 s on 4 vCPUs (AMD EPYC).", "Together these used 5.5 vCPU-hours.", "Its runs, timed or not, include those on the perfect crystal, but not any shared ones behind its element's energy."]}}